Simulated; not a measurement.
{"formula": "GaAlO3", "space_group": "C2/m", "property": "point defect", "of": {"defect": "Si on Al's site"}, "method": {"name": "DD-RSH-CAM supercell at one k-point, with the atoms relaxed from where r²SCAN left them after a search in PBEsol, and corrected for its size, with r²SCAN's changes of energy in a larger supercell of 190 atoms", "program": "VASP 6.6.1, with our DFT code for the band gap and the permittivities, and pydefect 0.10.1 for the correction", "known_error": "Seventeen donors' levels were 0.19 eV from measured ones on average, but the six deeper than 0.1 eV were 0.4 off and the worst 1.7; those tests had no larger supercell and no relaxation in the hybrid."}, "notes": ["Charges from +1 to −1 were calculated, in a supercell of 100 atoms whose images lie 10.3 Å apart. There, at one mean-value k-point, away from Γ, VASP relaxed 17 defect structures with PBEsol, and then, with r²SCAN, the best at each charge that the defect held. A relaxation stops, often at its first step in the second functional, once it is predicted to gain under 4 meV more in the first or 8 meV in the second, and that gain is counted. One that runs out of steps may have up to 50 meV left. The size correction (after Kumagai and Oba) uses a static permittivity of 8.4 to 11.1 by axis.", "Only the nearest neighbours are listed, so longer bonds may be left out.", "In our tests on nine oxides of Zn, Cd or main-group metals, DD-RSH-CAM's gap was always wider than the measured one, by 0.7 eV on average. So this gap may be too wide, and levels may lie nearer one edge or both than is given.", "The remaining notes are on the crystal's structure and ground state.", "The gap in r²SCAN is typically 20 to 30% too narrow, by our tests."], "caution": "Some of these results are doubtful; see the notes after them.", "structure": {"cell": {"a": 12.003, "b": 2.954, "c": 5.724, "beta": 104.26}, "sites": [["Ga", "4i", 0.0915, 0, 0.2969], ["Al", "4i", 0.3399, 0, 0.1816], ["O", "4i", 0.1651, 0, 0.6174], ["O", "4i", 0.1751, 0, 0.0611], ["O", "4i", 0.4988, 0, 0.2409]], "relaxed_in": "r²SCAN", "starting_structure": "an ordered model of a disordered alloy, made by putting other elements into a structure from the Materials Project or the Crystallography Open Database and relaxing it with the learned potential PET-OMat"}, "values": {"host_band_gap_eV": 7.01, "stable_charges": null, "transition_levels": [{"charges": "+1/-1", "above_valence_band_eV": null, "below_conduction_band_eV": null}]}, "ground_state": {"method": "r²SCAN", "program": "our DFT code", "energy_above_hull_meV_per_atom": 2, "magnetic_order": "none"}, "notes_on_the_results": {"notes": ["VASP then relaxed the perfect cell and three of the defect's structures in DD-RSH-CAM, on the same lattice. The perfect cell's atoms moved by up to 0.04 Å, which gained 0.17 eV, and the defect's structures were given the same moves beforehand. The valence-band top is the perfect cell's highest level, moved by r²SCAN's step from its k-point to the true top. The gap of 7.01 eV is DD-RSH-CAM's by our DFT code on r²SCAN's structure, plus the 0.06 eV by which relaxing widened it at the cell's k-point. DD-RSH-CAM's share of exact exchange falls from 100% at short range to 30% at long range, which is the inverse of the crystal's electronic permittivity, and is half way between at 0.3 Å.", "With r²SCAN, VASP also relaxed the states that are stable or nearly so in a larger supercell, of 190 atoms whose images lie 13.1 Å apart, and corrected them likewise. That changed their energies by −0.03 eV at +1 and +0.07 eV at −1. DD-RSH-CAM wasn't run in that cell, and its energies at those charges are given the same changes.", "As the Fermi level rises through the gap, the defect's charge seems to go from +1 to −1. (+1/−1) isn't settled: at a charge of 0, the search for a trapped electron found only one that has at most a quarter of its orbital on any one atom, and whose depth this method can't give. Such a carrier can still be a small polaron that one atom shares with its neighbours. By r²SCAN or r²SCAN+rVV10, with the self-interaction taken out, most that we examined had over two thirds of their orbital on seven atoms. Whatever that state's energy, the charges +1 and −1 cross 6.53 eV above the valence-band top and 0.49 eV below the conduction-band bottom, so the donor level is at least that deep. The charge of −1 may not be stable at all, since the state at a charge of 0 may lie lower.", "Counting from the valence-band top, the study from r²SCAN's energies, in HSE06's gap of 5.1 eV, has (+1/0) not settled.", "At a charge of +1, it has 6 O at 1.76 to 1.90 Å, where Al had 6 O at 1.86 to 2.01 Å. At a charge of −1, it has 4 O at 1.56 to 1.67 Å, where Al had 6 O at 1.86 to 2.01 Å (of which 2 O are now 2.60 Å away), and lies 0.5 Å off the site, and one O atom has moved 0.8 Å towards the defect's site.", "In DD-RSH-CAM some of the charge is in a band at a charge of 0, so that state is left out.", "The defect's own relaxation in DD-RSH-CAM gained 0.02 eV at +1 and 0.40 eV at −1.", "At a charge of −1 the extra electrons spread widely from each of the search's usual starting structures that settled in PBEsol, whose conduction band lies too low. So four distorted starting structures were relaxed again at a k-point where that band lies 0.82 eV higher. The lowest structure that kept those electrons localised was relaxed in r²SCAN at the usual k-point, and kept them there too.", "These further numbers aren't settled. A state at a charge of 0 isn't counted, since some of the charge is in a band. If it is counted, then by DD-RSH-CAM's own states, at +1, 0 and −1, the metastable (+1/0) lies 0.14 eV below the conduction-band bottom. The energy of an electron in a wide orbital depends on the cell. At its one k-point, the perfect crystal's lowest empty level lies 0.68 eV above the conduction-band bottom, and the electron gains up to 0.53 eV by exchange with itself."]}, "run_times": {"this_property": ["Our DFT code, r²SCAN DFPT permittivity and Born charges with their ground state (10 atoms, 96 k-points, further k-points of its own for the field's response): 9 s on 16 vCPUs (AMD EPYC).", "Our DFT code, RPA@r²SCAN dielectric matrix at one q-point with its ground state (10 atoms, 6 k-points, 883 empty bands, 150 eV screening cutoff): 12 s on 4 vCPUs (AMD EPYC).", "Our DFT code, DD-RSH-CAM single point (10 atoms, 80 k-points): 31 s on 16 vCPUs (AMD EPYC).", "Our DFT code, DD-RSH-CAM's screened stand-in single point with band energies (10 atoms, 80 k-points, bands at 3 k-points): 37 s on 16 vCPUs (AMD EPYC).", "Our DFT code, r²SCAN single point (10 atoms, 96 k-points): 6 s on 4 vCPUs (AMD EPYC).", "Our DFT code, HSE06 single point with band energies (10 atoms, 80 k-points, bands at 3 k-points): 32 s on 16 vCPUs (AMD EPYC).", "Our DFT code, r²SCAN single point with band energies (10 atoms, 200 k-points, bands at 4 k-points): 9 s on 4 vCPUs (AMD EPYC).", "Our DFT code, r²SCAN DFPT Γ-point phonons, permittivity and Born charges with their ground state (10 atoms, 96 k-points, further k-points of its own for the field's response): 14 s on 16 vCPUs (AMD EPYC).", "pydefect, finite-size charge corrections, 27 runs: 2 to 3 s each on 4 vCPUs, summing to 68 s.", "Its runs, timed or not, include those on the perfect crystal, and the semilocal search for the defect's structures."]}}